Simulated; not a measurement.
{"material": "amorphous Bi₁₃Al₈Te₇₉ oxide", "nominal_atomic_percent": {"Al": 2.76, "Bi": 4.49, "O": 65.46, "Te": 27.29}, "how_its_cells_were_made": "The learned potential PET-MAD-S 1.6 cooled 6 melts of about 100 atoms (starting temperature 2800 to 3200 K) at 62 to 69 K/ps, with its pressure corrected to DFT's, to 45% of their starting temperature, and then to 300 K in a few ps. VASP, in r²SCAN+rVV10 without spin, then relaxed each glass's atoms and volume at 0 K. Springs kept the hot anions from pairing. So fast a quench leaves more disorder than a real glass has, and the composition may really crystallise or unmix.", "cell": "Number 4 of 6. One cell's values scatter about the glass's.", "atoms_in_the_cell": {"Al": 3, "Bi": 5, "O": 66, "Te": 27}, "structure": {"method": "A learned potential's quench, last relaxed in r²SCAN+rVV10 by our DFT code.", "cubic_cell_side_angstrom": 11.769, "positions_angstrom": {"Al": [[7.0, 0.74, 7.91], [5.46, 9.86, 6.81], [6.92, 2.91, 5.61]], "Bi": [[0.24, 8.77, 3.64], [1.06, 4.79, 4.87], [9.42, 5.16, 4.89], [10.25, 2.53, 7.35], [2.76, 11.21, 1.34]], "O": [[3.15, 1.62, 7.51], [2.35, 7.42, 4.53], [6.34, 1.05, 9.54], [2.22, 4.58, 2.5], [10.11, 1.16, 3.25], [10.92, 0.26, 10.07], [9.25, 2.29, 9.72], [7.35, 0.96, 2.75], [0.04, 10.95, 4.16], [3.04, 7.33, 1.78], [4.6, 9.95, 5.22], [8.82, 6.82, 9.45], [0.39, 6.62, 2.22], [4.86, 3.25, 10.34], [1.8, 0.0, 9.65], [1.71, 9.03, 8.86], [8.57, 0.02, 8.38], [1.51, 5.75, 6.89], [5.86, 3.92, 2.64], [2.48, 9.71, 3.19], [1.19, 2.54, 11.59], [0.53, 9.34, 1.59], [4.46, 7.41, 10.8], [8.19, 4.98, 2.33], [0.06, 8.81, 6.56], [10.64, 4.6, 3.19], [2.25, 4.17, 9.12], [2.54, 1.4, 2.07], [6.82, 10.03, 3.08], [8.31, 2.92, 4.48], [7.66, 7.69, 1.92], [4.66, 11.43, 2.68], [9.65, 4.69, 8.02], [9.76, 9.65, 2.95], [9.76, 7.07, 3.47], [9.29, 9.74, 10.12], [10.81, 0.83, 6.02], [8.03, 10.14, 0.63], [11.55, 4.63, 0.62], [6.8, 6.53, 7.74], [3.4, 0.59, 4.82], [6.38, 9.37, 9.95], [9.37, 4.67, 10.96], [4.31, 0.62, 11.44], [9.25, 7.64, 6.68], [0.42, 9.78, 10.88], [6.8, 8.82, 6.43], [11.19, 6.43, 5.51], [4.3, 4.99, 7.28], [6.59, 5.38, 11.44], [10.37, 2.19, 0.49], [5.2, 9.5, 0.75], [0.62, 2.08, 8.19], [4.26, 5.06, 4.57], [4.24, 9.21, 7.89], [5.93, 11.49, 7.0], [6.71, 4.57, 6.07], [2.05, 10.93, 6.93], [2.31, 2.99, 5.25], [5.4, 2.42, 4.86], [0.57, 0.11, 1.12], [10.12, 8.33, 0.39], [7.54, 2.08, 6.96], [11.03, 3.78, 5.71], [6.66, 6.41, 4.14], [3.94, 5.04, 0.54]], "Te": [[2.82, 5.68, 8.23], [2.43, 9.14, 7.11], [2.21, 1.95, 9.19], [2.03, 5.8, 1.13], [7.79, 8.12, 7.91], [5.16, 11.65, 4.54], [8.61, 2.3, 2.69], [10.97, 10.15, 0.58], [8.34, 4.99, 9.35], [10.39, 5.89, 1.77], [4.3, 3.4, 3.62], [10.93, 3.42, 10.96], [11.11, 7.23, 7.2], [2.02, 1.23, 5.98], [5.71, 1.79, 11.14], [8.39, 8.59, 11.29], [0.74, 1.97, 1.56], [4.66, 9.25, 10.6], [5.52, 5.98, 5.9], [6.56, 5.85, 2.26], [10.13, 11.56, 4.65], [9.04, 0.43, 10.15], [3.59, 8.2, 3.42], [6.43, 10.9, 1.46], [0.37, 10.64, 9.17], [8.34, 8.5, 3.51], [4.9, 5.31, 10.72]]}}, "density": {"method": "The volume that VASP's r²SCAN+rVV10 gave after the learned potential's quench.", "known_error": "It was 4% from the measured density (root mean square) in 45 oxide glasses and dense films.", "g_per_cm3": 5.73}, "thermal_conductivity": {"method": "Calculated by the harmonic theory of Allen and Feldman, in r²SCAN+rVV10 without spin, by our plane-wave PAW DFT code. That relaxed the cell's atoms again at its volume, to 0.003 eV/Å, and found its force constants by perturbation theory, at 500 eV and Γ. They were interpolated to 4×4×4 wavevectors, with the long-ranged forces of the Born charges. A mode's diffusivity sums its couplings to the others by the heat flux, and we gave that sum's delta function a Gaussian's standard deviation of 0.87 meV, which is four spacings of the lower half of the modes. The modes have Bose–Einstein statistics, and the structure is frozen at every temperature. Anharmonicity, the long free paths of sound waves, any electrons' heat and a film's interfaces are left out.", "known_error": "It usually reads low, and it failed its check on films. For about 55 bulk oxide glasses at room temperature, it gave a median 0.8 of the measured value, and 0.65 to 1.1 for eight in ten. About a quarter of those were measured as diffusivities, which we multiplied by our own heat capacities. For 19 oxide and nitride films the median was 0.8 too, but that range was 0.5 to 1.6, and it predicted the changes between one laboratory's films no better than assuming none. In–Zn and In–Ga–Zn oxides read 0.45 to 0.75, and no oxide of Hf or Zr could be checked. Other temperatures are nearly unchecked, and the cold values can be much lower still, as Si₃N₄'s was at 100 K.", "at_300_k_w_per_m_k": 0.514, "along_x_y_and_z_at_300_k_w_per_m_k": [0.546, 0.548, 0.447], "by_temperature_w_per_m_k": {"100 K": 0.313, "150 K": 0.392, "200 K": 0.446, "250 K": 0.485, "300 K": 0.514, "400 K": 0.55, "500 K": 0.571, "600 K": 0.583}}, "dielectric_response": {"method": "Perturbation theory in r²SCAN+rVV10 by our DFT code, on a shifted 2×2×2 mesh, with the ions' part from the harmonic modes at Γ. One soft mode can dominate that part in a cell.", "known_error": "These weren't themselves checked against measurements. In 356 oxide cells both constants were a median 2% above those of a method in VASP, whose static constant erred by about 25% against measured oxides. That one was 1.6 to 1.8 times too high for five of nine films with much La or Zr, and only 0.4 to 0.6 of the four highest measured constants, those of Nb₂O₅, SrTa₂O₆, LaLuO₃ and a bismuth borate.", "electronic_dielectric_constant": 4.49, "static_dielectric_constant": 26.6, "mean_born_charges_e": {"Al": 2.95, "Bi": 4.52, "O": -2.22, "Te": 4.27}}, "run_times": ["r²SCAN+rVV10 relaxation, perturbation theory with a field and Allen–Feldman sums in our DFT code (101 atoms): 682 s on 16 vCPUs (AMD EPYC)."]}